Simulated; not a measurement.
{"formula": "TlInS2", "space_group": "P6_3/mmc", "property": "electric field gradients and quadrupole couplings", "method": {"name": "r²SCAN", "program": "dft", "known_error": "In our tests on 74 crystals, 83 quadrupole couplings of various elements lay typically 10% from the measured ones, and within 25% four times in five, though small ones can be far off."}, "notes": ["The gradients are for atoms at rest. Vzz is the tensor's principal value of largest size. A coupling is the size of eQVzz/h, for the isotope's tabulated quadrupole moment Q (Stone, IAEA, INDC(NDS)-0833, 2021).", "Spin–orbit coupling is left out, which can move the gradients at and beside Tl and In. In our tests it moved some heavy elements' by next to nothing, and Bi's in Bi₂Se₃ by over half.", "We haven't compared a gradient at Tl with measurement, so the known error doesn't cover it.", "The remaining notes are on the crystal's structure and ground state.", "The measured crystal that matches it was made under high pressure, and may be only metastable at normal pressure.", "With spin–orbit coupling a gap in r²SCAN is usually too narrow, so it needn't be nearer the real one than the gap without."], "caution": "The crystal's structure or ground state is in some doubt; see the notes after the results.", "values": {"sites": {"Tl": {"Vzz_1e21_V_per_m2": -10.1, "asymmetry": 0.0}, "In": {"Vzz_1e21_V_per_m2": 1.84, "asymmetry": 0.0, "Vzz_axis": "along c", "isotope": "115In", "quadrupole_coupling_size_MHz": 34.4, "highest_NQR_line_MHz": 5.74}, "S": {"Vzz_1e21_V_per_m2": -1.18, "asymmetry": 0.0, "isotope": "33S", "quadrupole_coupling_size_MHz": 1.98, "highest_NQR_line_MHz": 0.99}}}, "structure": {"cell": {"a": 3.862, "c": 14.964}, "sites": [["Tl", "2c", "1/3", "2/3", 0.25], ["In", "2a", 0, 0, 0], ["S", "4f", "1/3", "2/3", 0.5961]], "relaxed_in": "r²SCAN", "starting_structure": "a measured one from the Crystallography Open Database"}, "ground_state": {"method": "r²SCAN", "program": "dft", "energy_above_hull_meV_per_atom": 0, "magnetic_order": "none"}, "notes_on_the_results": {"notes": ["By Löwdin's projections, In's p orbital along the axis of Vzz holds 0.51 electrons, and the two across it 0.51 each on average. These counts move charge from anions to cations, so they compare only between sites with like neighbours, and to about 0.03 electron. In our tests an imbalance of under 0.2 electron followed the gradient poorly.", "The remaining notes are on the crystal's structure and ground state.", "Without spin–orbit coupling, a narrow gap in r²SCAN of a compound of Sb, Te, Hg or Tl can be too wide as well as too narrow."]}, "run_times": {"this_property": ["r²SCAN single point with electric field gradients (8 atoms, 300 k-points): 9 s on 4 vCPUs (AMD EPYC).", "r²SCAN single point (8 atoms, 300 k-points): 10 s on 4 vCPUs (AMD EPYC).", "Together these used 76 vCPU-seconds."]}}